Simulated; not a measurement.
{"formula": "Tl2HfBr5Cl", "space_group": "I4mm", "property": "relaxed structure and formation energy", "method": {"name": "r²SCAN+rVV10", "program": "our DFT code"}, "notes": ["The values with spin–orbit coupling rest on a further run, with no atom moved. All the others leave it out. In our tests on six compounds, our DFT code and VASP differed by 0.01 eV per atom on average in the coupling's effect on the formation energy.", "The hull is built from a list of measured and predicted phases of these elements, in the same method. Most of those were relaxed by a learned potential and then loosely by DFT, which in a few left the potential's cell as it was.", "In our tests the cohesive energies of 22 transition metals missed by 0.4 eV per atom on average, and a compound carries its elements' errors in proportion.", "Without spin–orbit coupling, which lowers free atoms of Tl, Pb, Bi and Po, the cohesive energy is too high.", "A label such as Br1 counts that element's sites, in the structure's order.", "The formation energy is relative to hcp Tl, hcp Hf, solid Br₂ and Cl₂ molecules.", "Our list of phases has no other structure of this formula, so none was compared.", "The gap of a halide in r²SCAN+rVV10 is typically 25 to 35% too narrow, by our tests.", "With spin–orbit coupling a gap in r²SCAN+rVV10 is usually too narrow, so it needn't be nearer the real one than the gap without."], "caution": "Some of these results are doubtful; see the notes after them.", "values": {"formation_energy_eV_per_atom": -1.431, "energy_above_hull_meV_per_atom": 10, "cohesive_energy_eV_per_atom": 3.67, "band_gap_eV": 3.31, "gap_is_direct": false, "least_direct_gap_eV": 3.34, "density_g_per_cm3": 6.16, "volume_Å3_per_atom": 30.62, "magnetic_order": "none", "formation_energy_with_spin_orbit_eV_per_atom": -1.386, "band_gap_with_spin_orbit_eV": 3.2, "least_direct_gap_with_spin_orbit_eV": 3.2, "dimensions_of_bonding": 3, "is_polar": true, "nearest_neighbours_Å": {"Hf–Cl": 2.42, "Hf–Br": 2.59, "Tl–Br": 3.61}, "neighbours": {"Tl": "10 Br (4 at 3.61, 4 at 3.66 and 2 at 3.69 Å)", "Hf": "1 Cl at 2.42 Å and 5 Br (1 at 2.59 and 4 at 2.60 Å) [HfClBr₅ octahedron]", "Br1": "1 Hf at 2.59 Å and 4 Tl at 3.69 Å", "Br2": "1 Hf at 2.60 Å and 4 Tl (2 at 3.61 and 2 at 3.66 Å)", "Cl": "1 Hf at 2.42 Å"}, "shortest_distances_of_other_pairs_Å": {"Tl–Cl": 3.69}, "lowest_mixture_of_other_formulas": [{"formula": "Tl2HfBr6", "space_group": "P2_1/c", "share_of_atoms": 0.833, "formation_energy_eV_per_atom": -1.362, "structure_is_from": "OQMD"}, {"formula": "Tl2HfCl6", "space_group": "P2_1/c", "share_of_atoms": 0.167, "formation_energy_eV_per_atom": -1.836, "structure_is_from": "Alexandria"}], "energy_above_that_mixture_meV_per_atom": 10}, "structure": {"cell": {"a": 7.383, "c": 10.113}, "sites": [["Tl", "4b", 0, 0.5, 0], ["Hf", "2a", 0, 0, 0.2509], ["Br", "2a", 0, 0, 0.9944], ["Br", "8c", 0.2494, 0.2494, 0.2465], ["Cl", "2a", 0, 0, 0.4902]], "relaxed_in": "r²SCAN+rVV10", "before_relaxation": {"source": "a calculated one from the Alexandria database", "space_group": "I4mm", "cell": {"a": 7.616, "c": 10.797}, "sites": [["Tl", "4b", 0, 0.5, 0], ["Hf", "2a", 0, 0, 0.2008], ["Br", "2a", 0, 0, 0.9575], ["Br", "8c", 0.2443, 0.2443, 0.1959], ["Cl", "2a", 0, 0, 0.4252]]}}, "notes_on_the_results": {"notes": ["DFT reaches this structure both by itself and after a learned potential has taken the relaxation's first steps. No distortion of lower symmetry was looked for, except any that an order of spins or orbitals brings, so the crystal may be unstable against one.", "The crystal's relaxation moved far from the starting structure.", "Through its 10 Br, Tl shares faces with 6 Tl and 2 Hf, edges with 2 Hf, and corners with 10 Tl. Through its 5 Br and 1 Cl, Hf shares faces with 4 Tl, and edges with 4 Tl.", "The crystal's strongest bonds, judged by their lengths, formed layers before its relaxation, and now form a three-dimensional network. A bond that joins them, Tl–Br, has shortened from 4.25 to 3.66 Å.", "No moments survive from a start with parallel spins.", "The band gap is indirect, from the zone-boundary point k = (0.5, 0.5, 0) to Γ. The least direct gap lies at Γ. Here k is in the reciprocal axes of the conventional cell."], "on_the_method": {"known_error": "On compounds with a large volume per atom in our tests, it missed measured formation enthalpies by 0.06 eV per atom and volumes by 1.7% on average. Its competing phases and elements may have used any of our builds. Put on one zero, their energies agreed within 0.13 meV per atom in nine of ten, but about one magnetic run in fifty ended in another state."}}, "run_times": {"relaxation_and_ground_state": ["The learned potential PET-MAD, first guess at the structure, which DFT may not use (9 atoms): 16 s on 4 vCPUs (AMD EPYC).", "Our DFT code, r²SCAN+rVV10 single point, 3 runs (9 atoms, 3×3×3 k-mesh): from 13 s to 21 s (spin-polarised) on 4 vCPUs (Intel Xeon), summing to 50 s.", "Our DFT code, r²SCAN+rVV10 relaxation, 3 runs (9 atoms, 3×3×3 k-mesh): from 14 s (8 steps) to 21 s (6 steps) on 4 vCPUs, summing to 53 s.", "Our DFT code, r²SCAN+rVV10 relaxation (9 atoms, 5×5×5 k-mesh, 2 steps): 10 s on 16 vCPUs (Intel Xeon).", "Our DFT code, r²SCAN+rVV10 single point with band energies, 2 runs (9 atoms, 45 k-points): 23 s (bands at 14 k-points) and 31 s (bands at 38 k-points) on 4 vCPUs (Intel Xeon).", "Our DFT code, r²SCAN+rVV10+SOC single point with band energies, 2 runs (9 atoms, 3×3×3 k-mesh): 8 s (with a search for the band edges over many further k-points) and 12 s (bands at 8 k-points) on 16 vCPUs (Intel Xeon).", "Together these used 20 vCPU-minutes."]}}